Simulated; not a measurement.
{"formula": "Mg2Zr2Pt3", "space_group": "R3m", "property": "optical response and colour of a metal", "method": {"name": "r²SCAN", "program": "our DFT code", "known_error": "In our tests on 21 metals, its reflectance near 633 nm missed the measured one by 4 percentage points in the median, but by 19 to 28 in copper, TiN and AuAl₂, and in an earlier test by 38 in VN."}, "notes": ["The spectrum is that of independent particles, without local fields or spin–orbit coupling. The free electrons' damping isn't calculated, but taken as 0.1 eV. The transitions between bands are smeared by 0.1 eV, and their lifetimes, which would smooth peaks and dips, are left out.", "A reflectance is a flat surface's at normal incidence, and the colour is that of its mirror reflection in daylight. They and ε are means over polarisations. The film is free-standing and has that mean ε, and the sunlight is AM1.5G. The sphere is far smaller than the wavelength, and a value for a range is a mean over photon energy.", "The lowest plasmon is taken as the first energy at which ε₁ rises through zero with an ε₂ under 2, or under 5 if that zero is sharp. The strongest peak of energy loss can lie far higher. Over 8 eV ε₁ often grazes zero, so the plasmon can be many eV wide, and another zero could have counted. Its energy hasn't been tested against measurement."], "structure": {"cell": {"a": 4.541, "c": 22.16}, "sites": [["Mg", "3a", 0, 0, 0], ["Mg", "3a", 0, 0, 0.4957], ["Zr", "3a", 0, 0, 0.2445], ["Zr", "3a", 0, 0, 0.7502], ["Pt", "3a", 0, 0, 0.3718], ["Pt", "3a", 0, 0, 0.6233], ["Pt", "3a", 0, 0, 0.8726]], "relaxed_in": "r²SCAN", "starting_structure": "a calculated one from the Open Quantum Materials Database"}, "values": {"unscreened_plasma_energy_of_free_electrons_eV": 1.51, "least_unscreened_plasma_energy_over_polarisations_eV": 1.46, "polarisation_of_plasmon_and_onset": "none, as they are those of the mean ε", "lowest_plasmon_eV": 13.44, "interband_onset_eV": null, "reflectance_percent": {"450 nm": 47, "550 nm": 49, "633 nm": 52, "650 nm": 53}, "permittivity_at_633_nm": {"ε1": -1.2, "ε2": 16}, "interband_ε2": {"0.5 eV": 34, "0.75 eV": 46, "1 eV": 59, "1.25 eV": 51, "1.5 eV": 32, "2 eV": 16, "3 eV": 10, "5 eV": 9.6}, "plasmonic_quality_−ε1/ε2_at_633_nm": 0.07, "colour_CIELAB": {"L*": 76, "a*": -1, "b*": 3, "C*": 3}, "sunlight_absorbed_by_an_opaque_piece_percent": 42, "daylight_through_a_10_nm_film_percent": 28, "width_of_hyperbolic_range_eV": 0.0, "absorption_of_a_small_sphere_in_water_um2_per_um3": {"400 to 700 nm": 18, "700 to 1350 nm": 4.1}, "mean_interband_ε2_from_800_to_2500_nm": 48}, "ground_state": {"method": "r²SCAN", "program": "our DFT code", "energy_above_hull_meV_per_atom": 42, "magnetic_order": "none"}, "repeats": [{"of": "a metal's optical spectrum", "report": ["Where the record gives no value, any figure that this repeat has for it isn't a value either.", "Optical spectrum by independent particles, in VASP with r²SCAN, on the structure that r²SCAN relaxed in our DFT code, without local fields or spin–orbit coupling. It takes from our DFT code what the highest bands add to ε₁. The free electrons' damping isn't calculated, but taken as 0.1 eV. VASP smears the transitions by 0.25 eV, against 0.1 in our DFT code, so more of the lowest ones' absorption can show at 0.5 eV.", "The free electrons' plasma energy is 1.87 eV (1.8 across c and 2.0 along c). The mean ε₁ first rises through zero at 0.21 eV, but with an ε₂ of 45 that is too damped to count as a plasmon. The lowest zero that is sharp, or has little loss, is the plasmon at 13.41 eV.", "The transitions between bands give a mean ε₂ of 30 at 0.5 eV, 54 at 1 eV, 16 at 2 eV, 11 at 3 eV and 9.4 at 5 eV. Up to 8 eV, it has a peak of 54 at 1.0 eV. It is already over 1 at 0.3 eV, the lowest energy that is looked at, so no onset is given. A clear window, in which it stays under 1 just above the plasmon, is looked for only where the plasmon lies under 5 eV.", "At 633 nm (1.96 eV) the mean ε is −1.8 + 17i, so that −ε₁/ε₂ is 0.11, and a flat surface reflects 53%, as a mean over polarisations.", "It reflects 47% at 450 nm, 50% at 550 nm and 54% at 650 nm. In daylight that is a lightness L* of 76, with a* = 0 (red is positive and green negative) and b* = 3 (yellow is positive and blue negative), for a chroma of 3.", "An opaque piece absorbs 43% of sunlight (AM1.5G), and a free film 10 nm thick, with its ε averaged over directions, would pass 28% of daylight.", "A sphere of it in water, far smaller than the wavelength, has a cross-section for absorption, in μm² for each μm³, of 18 from 400 to 700 nm and 4.1 from 700 to 1350 nm, as means over photon energy. It has no strong, clear peak between 0.5 and 5 eV, but rises to 46 by 5 eV. The sphere's plasmon needs ε₁ near −3.5 and a small ε₂.", "From 800 to 2500 nm the transitions between bands give a mean ε₂ of 44. Within that range their ε₂ is 30 at 0.5 eV, 43 at 0.75 eV, 54 at 1 eV, 48 at 1.25 eV and 32 at 1.5 eV.", "From 2.09 eV to 2.42 eV, ε₁ is negative for one polarisation and positive for another, and that is the widest of several such stretches. But to count as hyperbolic it has to be larger in size than ε₂ in both, and no such range is 0.05 eV wide. Within that stretch it comes nearest at 2.31 eV, where ε is 0.47 + 16i across c and −0.45 + 15i along c.", "These values are from the mean of the spectra on several k-meshes, whose plasma energies are 1.9, 1.9 and 1.9 eV."]}], "notes_on_the_results": {"notes": ["The free electrons' plasma energy is 1.51 eV (1.5 across c and 1.6 along c). The mean ε₁ first rises through zero at 0.18 eV, but with an ε₂ of 40 that is too damped to count as a plasmon. The lowest zero that is sharp, or has little loss, is the plasmon at 13.44 eV.", "Up to 8 eV, the mean ε₂ of the transitions between bands has local peaks of 63 at 1.1 eV and 9.7 at 4.8 eV. It is already over 1 at 0.3 eV, the lowest energy that is looked at, so no onset is given. A clear window, in which it stays under 1 just above the plasmon, is looked for only where the plasmon lies under 5 eV.", "The absorption of a small sphere of it in water has no strong, clear peak between 0.5 and 5 eV, but rises to 45 μm² per μm³ by 5 eV. The sphere's plasmon needs ε₁ near −3.5 and a small ε₂.", "From 3.25 eV to 3.58 eV, ε₁ is negative for one polarisation and positive for another, and that is the widest of several such stretches. But to count as hyperbolic it has to be larger in size than ε₂ in both, and no such range is 0.05 eV wide. Within that stretch it comes nearest at 3.44 eV, where ε is −0.62 + 10i across c and 0.81 + 12i along c.", "The remaining notes are on the crystal's structure and ground state.", "Spin–orbit coupling takes the ground state's density of states at the Fermi level from 0.12 to 0.19 per eV per atom."]}, "run_times": {"this_property": ["Our DFT code, r²SCAN single point with independent-particle optics (7 atoms, 500 k-points, 114 bands, k·p interpolation between the k-points): 75 s on 4 vCPUs (AMD EPYC)."]}}